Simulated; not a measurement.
{"material": "amorphous Zr₄₄Hf₂₅Ti₂₅Ta₆ oxide", "nominal_atomic_percent": {"Hf": 8.25, "O": 67.0, "Ta": 1.98, "Ti": 8.25, "Zr": 14.52}, "how_its_cells_were_made": "The learned potential PET-MAD-S 1.6 cooled 6 melts of about 98 atoms (starting temperature 4100 to 4500 K) at 91 to 290 K/ps, with its pressure corrected to DFT's, to 45% of their starting temperature, and then to 300 K in a few ps. VASP, in r²SCAN+rVV10 without spin, then relaxed each glass's atoms and volume at 0 K. Springs kept the hot anions from pairing. So fast a quench leaves more disorder than a real glass has, and the composition may really crystallise or unmix.", "cell": "Number 4 of 6. One cell's values scatter about the glass's.", "atoms_in_the_cell": {"Hf": 8, "O": 65, "Ta": 2, "Ti": 8, "Zr": 14}, "structure": {"method": "A learned potential's quench, last relaxed in r²SCAN+rVV10 by our DFT code.", "cubic_cell_side_angstrom": 10.529, "positions_angstrom": {"Hf": [[2.71, 8.51, 7.07], [2.99, 3.24, 10.51], [0.63, 3.26, 4.77], [2.44, 1.71, 7.74], [2.45, 6.41, 1.03], [0.2, 1.29, 2.26], [0.48, 5.04, 8.2], [6.44, 5.52, 2.96]], "O": [[3.64, 5.31, 6.28], [9.21, 7.03, 0.85], [0.71, 8.89, 6.8], [1.02, 0.43, 8.34], [1.22, 10.09, 4.28], [3.62, 9.86, 3.63], [8.8, 8.06, 4.71], [4.68, 1.26, 8.13], [5.89, 9.38, 8.96], [2.67, 7.68, 5.24], [1.08, 4.49, 6.35], [9.17, 4.72, 6.95], [6.89, 1.23, 5.61], [3.32, 4.58, 1.6], [0.26, 6.73, 5.45], [5.67, 5.07, 8.09], [5.12, 3.39, 10.17], [8.22, 9.18, 8.09], [7.18, 4.62, 4.72], [9.43, 4.43, 9.81], [1.95, 6.58, 7.66], [4.55, 9.35, 0.71], [4.16, 1.88, 4.39], [10.17, 0.55, 0.36], [1.74, 10.49, 1.72], [3.41, 3.52, 8.37], [7.14, 4.44, 1.43], [3.28, 7.5, 2.56], [3.03, 9.28, 9.0], [9.41, 10.25, 5.81], [4.23, 6.62, 10.26], [6.86, 1.96, 3.12], [2.19, 4.58, 4.09], [5.03, 4.12, 3.69], [0.32, 8.13, 3.12], [7.17, 6.95, 9.35], [5.93, 0.86, 0.0], [9.11, 1.06, 8.51], [0.8, 5.55, 1.65], [4.11, 2.25, 1.66], [5.43, 3.31, 6.33], [9.8, 1.85, 4.12], [5.43, 6.67, 4.39], [7.8, 9.08, 0.45], [9.89, 4.6, 3.94], [4.57, 7.47, 7.51], [9.69, 2.98, 1.67], [7.01, 9.48, 3.26], [10.3, 9.02, 9.36], [5.76, 9.08, 5.58], [1.28, 2.54, 0.69], [2.91, 1.16, 9.91], [1.61, 8.22, 0.75], [1.79, 2.15, 3.39], [9.64, 6.55, 8.58], [2.11, 5.16, 9.79], [8.02, 1.94, 0.18], [8.31, 6.29, 3.09], [7.25, 3.15, 8.47], [1.75, 1.95, 5.91], [7.28, 6.51, 6.63], [6.17, 7.33, 2.0], [9.37, 10.26, 2.7], [0.88, 3.03, 8.56], [3.11, 10.44, 6.43]], "Ta": [[3.42, 3.3, 3.07], [4.43, 10.49, 9.71]], "Ti": [[2.7, 0.55, 4.77], [0.02, 8.62, 5.02], [5.48, 3.01, 8.28], [2.0, 8.92, 2.7], [9.92, 10.11, 7.61], [5.93, 2.43, 4.76], [8.97, 7.77, 9.72], [2.09, 5.92, 5.48]], "Zr": [[8.91, 5.94, 5.17], [5.2, 8.58, 3.68], [7.87, 5.11, 8.44], [5.62, 5.33, 5.95], [3.7, 5.7, 8.45], [6.47, 8.34, 7.2], [6.38, 2.55, 1.14], [8.21, 0.53, 4.25], [9.52, 4.97, 1.81], [10.03, 2.45, 10.02], [8.63, 8.36, 2.43], [1.32, 9.98, 10.27], [7.73, 0.17, 9.75], [5.78, 7.85, 0.11]]}}, "density": {"method": "The volume that VASP's r²SCAN+rVV10 gave after the learned potential's quench.", "known_error": "It was 4% from the measured density (root mean square) in 45 oxide glasses and dense films.", "g_per_cm3": 6.39}, "thermal_conductivity": {"method": "Calculated by the harmonic theory of Allen and Feldman, in r²SCAN+rVV10 without spin, by our plane-wave PAW DFT code. That relaxed the cell's atoms again at its volume, to 0.003 eV/Å, and found its force constants by perturbation theory, at 500 eV and Γ. They were interpolated to 4×4×4 wavevectors, with the long-ranged forces of the Born charges. A mode's diffusivity sums its couplings to the others by the heat flux, and we gave that sum's delta function a Gaussian's standard deviation of 1.2 meV, which is four spacings of the lower half of the modes. The modes have Bose–Einstein statistics, and the structure is frozen at every temperature. Anharmonicity, the long free paths of sound waves, any electrons' heat and a film's interfaces are left out.", "known_error": "It usually reads low, and it failed its check on films. For about 55 bulk oxide glasses at room temperature, it gave a median 0.8 of the measured value, and 0.65 to 1.1 for eight in ten. About a quarter of those were measured as diffusivities, which we multiplied by our own heat capacities. For 19 oxide and nitride films the median was 0.8 too, but that range was 0.5 to 1.6, and it predicted the changes between one laboratory's films no better than assuming none. In–Zn and In–Ga–Zn oxides read 0.45 to 0.75, and no oxide of Hf or Zr could be checked. Other temperatures are nearly unchecked, and the cold values can be much lower still, as Si₃N₄'s was at 100 K.", "at_300_k_w_per_m_k": 0.962, "along_x_y_and_z_at_300_k_w_per_m_k": [0.96, 0.997, 0.93], "by_temperature_w_per_m_k": {"100 K": 0.435, "150 K": 0.633, "200 K": 0.781, "250 K": 0.887, "300 K": 0.962, "400 K": 1.06, "500 K": 1.11, "600 K": 1.14}}, "dielectric_response": {"method": "Perturbation theory in r²SCAN+rVV10 by our DFT code, on a shifted 2×2×2 mesh, with the ions' part from the harmonic modes at Γ. One soft mode can dominate that part in a cell.", "known_error": "These weren't themselves checked against measurements. In 356 oxide cells both constants were a median 2% above those of a method in VASP, whose static constant erred by about 25% against measured oxides. That one was 1.6 to 1.8 times too high for five of nine films with much La or Zr, and only 0.4 to 0.6 of the four highest measured constants, those of Nb₂O₅, SrTa₂O₆, LaLuO₃ and a bismuth borate.", "electronic_dielectric_constant": 4.88, "static_dielectric_constant": 24.2, "mean_born_charges_e": {"Hf": 5.28, "O": -2.6, "Ta": 6.48, "Ti": 4.93, "Zr": 5.3}}, "notes_on_the_results": {"remarks": ["1 of the 6 melts showed Bragg peaks at first, and ended amorphous only when cooled again, faster."]}, "run_times": ["r²SCAN+rVV10 relaxation, perturbation theory with a field and Allen–Feldman sums in our DFT code (97 atoms): 604 s on 16 vCPUs (AMD EPYC)."]}